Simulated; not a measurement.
{"material": "amorphous As₂₃Se₆₆Te₁₁", "family": "selector and phase-change alloys", "design": {"base": "Se", "second": "As", "second_percent": 23, "third": "Te", "third_percent": 11, "fourth": null, "fourth_percent": 0}, "nominal_atomic_percent": {"As": 23.0, "Se": 66.0, "Te": 11.0}, "method": "One cell of this glass, which learned potentials quenched from the melt and DFT then relaxed. One cell's values scatter about the glass's. The melts were cooled under a load, which was chosen to bring six trial glasses near their measured densities. So fast a quench leaves more disorder than a real glass has, and the composition may really crystallise or unmix. VASP then calculated the cells in r²SCAN+rVV10 at one k-point, without spin. A cell counts as relaxed if no force is over 0.15 eV/Å. A learned potential proposes how the ions follow a strain or a field, and directions in which it slides are pinned. That can leave one cell's modulus a fifth too high. The moduli are Voigt's averages, an upper bound. Neighbours are counted within 0.4 Å of the sum of their covalent radii but not across four-membered rings, and their means are over the atoms. The mean bond length averages each kind of bond's median. The formation energy is from the elements' crystals and molecules, whose runs had their own cutoff and k-meshes, with no correction. The electrons' responses are plain r²SCAN's. The spectrum is of independent electrons on a finer mesh, with the empty bands raised by HSE06's shift. Tauc's line is fitted where α is 100,000 to 400,000 per cm. The index is at 1550 nm, from that spectrum alone. The index leaves out the defects' absorption, below the Tauc gap or under 0.25 eV in r²SCAN. A nearly gapless cell's index can be a fifth from the others'.", "check_against_measurements": {"summary": "Against measurements on chalcogenide films and glasses, this method's mean error, and its root-mean-square error in a change, were: density 3% low and 4% (32 cases, and 1 with no value); Young's modulus 14% low and 20% (32 cases); index 7% high and 11% (18 cases); dielectric constant κ 4% high and 24% (8 cases, and 2 with no value); Tauc gap 22% low and 29% (27 cases). Over amorphous materials of all sorts, they were 1% high and 2% for 50 bond lengths, and 1% high and 13% for 53 coordination numbers. Between like materials the Tauc gap did no better than predicting no change. There were too few cases to judge dielectric constant κ. No formation energy or thermal conductivity was compared.", "properties": {"density": {"bar": "met", "least_change_taken_as_resolved": "10%"}, "Young's modulus": {"bar": "missed, with an error in a change of 20%, against a bar of 13% and 44% for predicting no change", "least_change_taken_as_resolved": "22%"}, "refractive index": {"bar": "missed, with an error in a change of 11%, against a bar of 3.5% and 22% for predicting no change", "least_change_taken_as_resolved": "13%"}, "mean bond length": {"bar": "missed, with an error in a change of 2.7% among films, against a bar of 2% and 22% for predicting no change", "least_change_taken_as_resolved": "4%"}, "mean coordination number": {"bar": "missed, with an error in a change of 13% (15% among films), against a bar of 10% and 69% for predicting no change", "least_change_taken_as_resolved": "17%"}}, "failed": {"Tauc gap, between like materials": "an error in a change of 29%, against a bar of 9% and 24% for predicting no change"}}, "atoms_in_the_cell": {"As": 22, "Se": 64, "Te": 11}, "density_g_per_cm3": 4.588, "youngs_modulus_gpa": 14.733, "mean_coordination": 2.268, "mean_bond_length_angstrom": 2.453, "formation_energy_ev_per_atom": 0.021, "refractive_index": 3.039, "tauc_gap_ev": 1.254, "bulk_modulus_gpa": 12.47, "shear_modulus_gpa": 5.653, "hse06_gap_between_levels_at_gamma_ev": 1.345, "failures": ["It gave no response to a field. Its Born charges missed their sum rule by over 0.1 e an atom, as a stalled run's can, and it is left out."], "structure_from_the_learned_potential": {"cubic_cell_side_angstrom": 14.338, "positions_angstrom": {"As": [[5.502, 3.868, 6.596], [6.549, 6.025, 9.138], [7.3, 14.16, 8.221], [12.693, 6.422, 9.067], [9.384, 9.754, 2.251], [9.692, 9.645, 13.195], [1.806, 3.416, 3.587], [7.456, 2.487, 11.997], [3.118, 13.406, 3.193], [8.87, 11.505, 10.108], [2.769, 9.914, 11.823], [6.689, 9.963, 4.917], [13.196, 7.131, 2.537], [10.17, 2.672, 1.281], [4.113, 1.144, 10.61], [9.647, 4.378, 9.795], [5.406, 11.099, 8.769], [10.5, 8.897, 5.96], [12.837, 3.663, 3.279], [9.862, 6.288, 0.539], [13.193, 2.356, 10.144], [5.204, 10.705, 1.686]], "Se": [[9.462, 13.053, 8.351], [10.849, 9.98, 9.788], [14.331, 7.791, 13.774], [0.384, 12.167, 4.65], [0.459, 6.685, 10.194], [9.763, 1.941, 9.78], [7.139, 7.975, 3.576], [11.758, 13.56, 11.822], [8.738, 10.569, 6.015], [1.421, 14.074, 1.559], [10.119, 1.214, 13.654], [0.39, 4.168, 1.799], [10.959, 7.572, 13.162], [10.617, 7.426, 2.635], [13.515, 4.866, 7.416], [2.739, 13.476, 6.987], [7.01, 11.519, 3.085], [7.978, 8.949, 0.377], [10.716, 10.949, 0.616], [8.434, 4.699, 11.86], [7.273, 7.029, 7.014], [0.388, 13.752, 7.298], [5.142, 10.497, 12.222], [1.09, 10.237, 8.615], [10.135, 3.141, 5.493], [7.459, 9.86, 9.109], [11.828, 4.902, 10.747], [4.467, 14.197, 12.635], [11.65, 1.862, 8.386], [9.634, 6.939, 7.13], [2.606, 8.491, 8.181], [2.836, 5.558, 13.382], [2.123, 11.291, 13.681], [4.329, 9.604, 7.044], [12.113, 1.638, 2.203], [13.062, 12.608, 10.161], [5.936, 12.547, 6.902], [4.5, 5.59, 7.969], [11.791, 10.093, 7.64], [2.488, 2.794, 11.587], [13.133, 13.498, 13.762], [0.991, 1.472, 12.821], [4.955, 14.15, 1.832], [3.988, 4.828, 0.927], [11.501, 4.547, 0.31], [13.627, 6.67, 4.792], [13.972, 9.382, 2.609], [2.385, 11.567, 10.05], [6.252, 5.092, 0.435], [2.308, 7.746, 14.155], [13.057, 12.749, 3.108], [3.505, 2.706, 7.237], [6.56, 13.517, 10.367], [5.172, 8.313, 2.338], [3.326, 0.933, 5.631], [0.499, 3.545, 8.838], [4.953, 7.218, 10.567], [14.298, 2.532, 4.848], [8.653, 0.433, 2.874], [5.567, 3.095, 10.624], [5.835, 8.244, 12.46], [4.932, 4.85, 4.45], [6.786, 2.71, 0.003], [3.31, 11.008, 3.13]], "Te": [[0.52, 0.138, 9.804], [14.321, 9.531, 5.138], [7.996, 14.308, 14.274], [3.113, 1.114, 0.164], [2.507, 5.706, 4.685], [6.752, 2.085, 3.469], [9.921, 0.481, 5.289], [13.884, 11.054, 13.91], [10.857, 12.027, 4.215], [14.091, 8.853, 11.409], [8.435, 4.235, 3.927]]}}, "structure_relaxed_by_dft": {"cubic_cell_side_angstrom": 14.315, "positions_angstrom": {"As": [[5.434, 3.92, 6.646], [6.408, 6.265, 9.16], [7.38, 14.008, 8.396], [12.657, 6.479, 9.04], [9.313, 9.535, 2.234], [9.717, 9.666, 13.181], [1.798, 3.44, 3.705], [7.389, 2.519, 11.951], [3.051, 13.329, 3.19], [9.012, 11.31, 10.119], [2.746, 10.074, 11.832], [6.727, 9.726, 4.948], [13.224, 7.054, 2.545], [10.104, 2.691, 1.125], [4.095, 1.162, 10.585], [9.68, 4.397, 9.79], [5.486, 10.945, 8.864], [10.472, 8.693, 5.822], [12.793, 3.64, 3.223], [9.743, 6.214, 0.405], [13.235, 2.384, 10.323], [5.113, 10.591, 1.768]], "Se": [[9.595, 12.946, 8.427], [10.961, 9.803, 9.646], [14.192, 7.727, 13.779], [0.38, 12.101, 4.665], [0.409, 6.903, 10.165], [9.832, 1.954, 9.785], [7.159, 7.859, 3.386], [11.685, 13.536, 11.623], [8.783, 10.392, 5.995], [1.414, 14.121, 1.55], [10.129, 1.372, 13.353], [0.444, 4.171, 1.849], [10.844, 7.502, 13.021], [10.48, 7.294, 2.52], [13.562, 4.842, 7.512], [2.737, 13.492, 6.991], [6.878, 11.409, 3.207], [7.941, 8.941, 0.347], [10.802, 10.785, 0.69], [8.37, 4.716, 11.819], [7.216, 6.939, 6.901], [0.423, 13.9, 7.343], [5.136, 10.599, 12.306], [1.151, 10.38, 8.457], [10.366, 2.945, 5.389], [7.555, 9.683, 9.188], [11.83, 4.944, 10.768], [4.59, 14.227, 12.593], [11.772, 1.885, 8.493], [9.543, 6.764, 7.05], [2.555, 8.544, 8.05], [2.801, 5.679, 13.263], [2.109, 11.564, 13.61], [4.379, 9.572, 7.001], [12.027, 1.642, 2.116], [13.22, 12.53, 10.241], [6.071, 12.45, 7.026], [4.385, 5.527, 8.101], [11.831, 9.945, 7.449], [2.513, 2.784, 11.587], [12.866, 13.559, 13.748], [1.014, 1.46, 12.83], [4.912, 14.01, 1.805], [3.837, 4.801, 0.838], [11.472, 4.546, 0.269], [13.436, 6.655, 4.829], [14.152, 9.224, 2.564], [2.483, 11.637, 9.972], [6.14, 5.056, 0.44], [2.194, 7.778, 14.187], [13.084, 12.906, 3.142], [3.449, 2.694, 7.231], [6.712, 13.246, 10.531], [4.999, 8.216, 2.536], [3.37, 0.938, 5.598], [0.575, 3.642, 9.028], [4.809, 7.67, 10.375], [14.188, 2.514, 4.856], [8.532, 0.247, 2.347], [5.56, 3.108, 10.492], [5.715, 8.307, 12.442], [4.836, 4.925, 4.503], [6.707, 2.79, 14.293], [3.142, 10.925, 3.106]], "Te": [[0.584, 0.185, 9.861], [14.135, 9.51, 5.115], [8.214, 14.182, 14.163], [3.18, 1.08, 0.18], [2.44, 5.761, 4.811], [6.833, 1.971, 3.38], [9.947, 0.501, 5.829], [13.881, 11.256, 13.973], [10.837, 12.651, 4.184], [13.985, 8.975, 11.519], [8.562, 4.022, 3.778]]}}, "run_times": ["melt and quench on a learned NEP in LAMMPS, and an anneal on PET-MAD-S 1.6, 6 runs (97 to 103 atoms): 967 to 1,170 s each on 4 vCPUs (AMD EPYC).", "r²SCAN+rVV10 relaxation in VASP, 6 runs (97 to 103 atoms): 521 to 3,585 s each on 16 vCPUs (AMD EPYC, Intel Xeon).", "r²SCAN response to a field in VASP, 4 runs (97 to 103 atoms): 1,386 to 2,740 s each on 16 vCPUs (AMD EPYC, Intel Xeon).", "r²SCAN+rVV10 force constants in VASP, with no result: 264 s on 16 vCPUs (AMD EPYC).", "r²SCAN+rVV10 elastic constants in VASP, 6 runs (97 to 103 atoms): 690 to 1,752 s each on 16 vCPUs (AMD EPYC, Intel Xeon).", "HSE06 levels in VASP, 4 runs (97 to 103 atoms): 193 to 280 s each on 16 vCPUs (AMD EPYC, Intel Xeon).", "r²SCAN optical spectrum in VASP, 4 runs (97 to 103 atoms): 451 to 831 s each on 16 vCPUs (AMD EPYC, Intel Xeon).", "r²SCAN+rVV10 force constants in VASP, 2 runs (103 atoms): 629 to 776 s each on 16 vCPUs (AMD EPYC)."]}